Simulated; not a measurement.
{"formula": "MgRhIr2", "space_group": "Imm2", "property": "electron–phonon coupling and superconductivity", "method": {"name": "Harmonic phonons and their coupling to the electrons by linear response in PBEsol, with spin–orbit coupling, and then the isotropic Eliashberg equations, with an assumed μ* of 0.13, the conventional value (arXiv:cond-mat/9604124), which we take at the phonons' root mean square energy", "program": "dft", "known_error": "In our tests on 11 heavy superconductors it gave 0.4 to 3.4 times the measured transition temperatures, and typically 0.8 times."}, "notes": ["The mesh of phonons stands for a supercell 12 Å wide. The electrons' smearing of 0.4 eV, with which the phonons were calculated, can hide a weak charge-density wave. For the sums over the Fermi surface, the phonons and their coupling were interpolated onto a much denser mesh.", "With an eighth of the points on the mesh for the Fermi surface, λ comes out within 1%. The full mesh's density of states is within 3% of the converged one. The phonons' own mesh wasn't refined. At q = (0, 0.5, 0.5) and q = (0.5, 0, 0.5) in the reciprocal axes of the cell that is given, where a distortion would double the primitive cell, the phonons are merely interpolated, so an instability there could be missed.", "A transition temperature of zero means that none was found down to 0.1 K.", "It's in PBEsol since we don't run r²SCAN's linear response with spin–orbit coupling."], "caution": "Some of these results are doubtful; see the notes after them.", "structure": {"cell": {"a": 2.747, "b": 8.792, "c": 4.731}, "sites": [["Mg", "2a", 0, 0, 0], ["Rh", "2b", 0, 0.5, 0.0148], ["Ir", "4d", 0, 0.2453, 0.3312]], "relaxed_in": "r²SCAN", "starting_structure": "a calculated one, made by putting other elements into a structure from the Materials Project or the Crystallography Open Database and relaxing it with the learned potential PET-OMat"}, "values": {"electron_phonon_coupling_lambda": 0.26, "lambda_by_the_element_that_moves": {"Mg": 0.01, "Rh": 0.06, "Ir": 0.19}, "three_lowest_branches_share_of_lambda_percent": 35, "most_strongly_coupled_share_of_the_zone_that_gives_half_of_lambda_percent": 38, "superconducting_temperature_K": 0.0, "superconducting_temperature_at_other_mu_star_K": {"0.10": 0, "0.16": 0}, "superconducting_temperature_anisotropic_K": 0.0, "sommerfeld_coefficient_with_phonon_enhancement_mJ_per_K2_per_mol_of_formula_units": 6.1, "states_of_both_spins_at_fermi_level_per_eV_per_atom": 0.52, "plasma_energy_eV": 5.1, "root_mean_square_fermi_speed_1e6_m_per_s": 0.53, "coupling_weighted_logarithmic_mean_phonon_energy_meV": 18, "coupling_weighted_root_mean_square_phonon_energy_meV": 19, "lambda_times_mean_square_phonon_energy_meV2": 93, "phonon_energy_below_which_half_of_lambda_lies_meV": 17, "highest_phonon_energy_meV": 50}, "ground_state": {"method": "r²SCAN", "program": "dft", "energy_above_hull_meV_per_atom": 0, "magnetic_order": "none"}, "notes_on_the_results": {"notes": ["The values aren't for the structure given, but for the one to which it relaxes again in PBEsol without spin–orbit coupling, where its volume is 1.1% smaller."]}, "run_times": {"this_property": ["PBEsol single point (4 atoms, 160 k-points): 6 s on 4 vCPUs (Intel Xeon).", "PBEsol relaxation (4 atoms, 648 k-points, 6 steps): 22 s on 4 vCPUs (Intel Xeon).", "PBEsol relaxation (4 atoms, 3,888 k-points, 5 steps): 20 s on 16 vCPUs (Intel Xeon).", "PBEsol+SOC DFPT electron–phonon coupling with its ground state, Boltzmann resistivity and Eliashberg equations (4 atoms, 972 k-points, 36-point q-mesh, 18,432-point fine k- and q-mesh): 61 min on 60 vCPUs (Intel Xeon).", "Together these used 61 vCPU-hours."]}}